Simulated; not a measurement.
{"material": "amorphous SiO₂/largely crystalline HfO₂ with an oxide layer of Ag", "family": "dipole layers between amorphous silica and largely crystalline hafnia", "design": {"dopant": "Ag", "codopant": null, "share": 50}, "added_cations_1e14_per_cm2": {"Ag": 7.26}, "method": "Learned potentials made this structure. NEP89 quenched the two films, and PET-MAD relaxed them, and then, with every mass set to 25 u, melted the middle of the stack at 5000 K, held it at 3200 K for 4.5 ps, cooled it to 1400 K in 9 ps and then to 100 K, and relaxed it. r²SCAN at 500 eV (PAW, Γ point, dipole correction) then relaxed it for up to 12 steps, towards 0.12 eV/Å. Atoms tagged 0 stayed where the potentials put them, and those tagged 2 moved as one body. The undoped stacks' and crystalline oxides' values were calculated beforehand in the DFT code, with the same PAW files. A threshold shift is the vacuum step of a blank, which is the same stack with a layer of HfO₂, less this stack's.", "check_against_measurements": "This method missed its check: for six elements, differences between mean shifts were 0.32 V off, where 0.25 was allowed and predicting no change gives 0.44. That supports a large change's direction, and not its size. The other quantities are unchecked. No measured shift was compared for Ag.", "limits": "There is no silicon channel, gate metal or fixed charge, and the layer was put at the interface by hand. The potentials have no explicit long-range electrostatics. PET-MAD's energies favour large dipoles more than r²SCAN's do, so it probably exaggerates differences between layers. The slab's free faces can set its gap. The melt's height is fixed by an assumed volume for each oxide, which the added thickness mostly repeats.", "note": "This is one small glass. Its step scatters from glass to glass by 0.6 to 1.2 V, depending on the layer, so only the mean of many is a prediction. A state's shares are as the DFT code divides it among the atoms, and another division would give other shares.", "zero_of_the_shifts": "The blank only adds HfO₂ to HfO₂, which should shift nothing, yet its vacuum step lies 0.26 ± 0.05 V from that of the stack with no layer, for an unknown cause. So the zero of these shifts is unsure by about that much, and those from the blank were mostly more negative than the measured ones.", "threshold_shift_of_all_cells_V": {"mean": -0.943, "standard_error": 0.082, "cells": 121, "mean_from_the_stack_with_no_layer": -0.669}, "r2SCAN": {"vacuum_step_hafnia_less_silica_eV": -1.569, "slab_gap_eV": 2.079, "highest_filled_state_shares": {"O": 0.36, "Si": 0.01, "Hf": 0.02, "Ag": 0.6}, "lowest_empty_state_shares": {"O": 0.44, "Si": 0.03, "Hf": 0.05, "Ag": 0.48}, "threshold_shift_V": -0.023, "largest_force_left_eV_per_angstrom": 0.518, "dopants": {"Ag": {"effective_coordination_number": 2.61, "oxygen_bond_angstrom": 2.254, "share_of_its_oxygens_on_Si": 0.58, "share_of_its_oxygens_on_Hf": 0.5}}, "Si_O_Si_bridges": 44, "oxygens_on_one_Si": 8, "O_O_bonds": 0}, "structure_from_the_learned_potentials": {"cell_angstrom": [10.5, 10.5, 28.0], "elements": "O O O Si O Si O Si O O O Si Si O Si O Si O O Si O O O Si Si O O O Si Si O Si O Si O Si O Si O Si O O Si O Si O O O O Si O O O O O O O O O O Si O Si O Si O O O O O Si O O O O O Hf O Hf Hf Hf Hf O O O O Hf O O Hf O O Hf O O Hf O O Hf O O O Hf O O O O Hf O Hf Hf O O O Hf O Hf O Hf O Hf O O Hf O O O O O O O O O O Hf Hf O Hf O Hf O O Hf O Ag O O Ag O O Ag Ag Ag Ag Ag Ag", "tags": "000101100101110000010110110111000110101010011011010010101100001101010001111121112211212122222212221121112121221222111212111222212112112122122112111111111111", "positions_angstrom": [[5.747, 2.725, 7.39], [1.735, 3.892, 5.422], [0.318, 4.396, 7.568], [6.445, 2.818, 8.842], [6.294, 5.914, 7.251], [4.301, 2.953, 11.14], [1.528, 4.146, 9.82], [0.259, 4.372, 5.941], [9.318, 0.576, 5.16], [2.735, 9.229, 15.313], [5.131, 6.697, 5.155], [9.643, 9.799, 10.458], [0.467, 5.068, 9.05], [10.431, 7.836, 13.873], [8.843, 1.992, 5.82], [10.344, 5.91, 5.538], [7.461, 5.685, 8.353], [9.013, 8.357, 5.8], [1.593, 8.544, 7.524], [6.712, 10.315, 10.063], [6.5, 4.325, 5.2], [5.65, 9.209, 9.483], [9.615, 9.576, 12.091], [5.953, 2.95, 5.802], [1.49, 8.092, 9.067], [2.03, 9.825, 13.056], [3.918, 0.04, 8.387], [9.631, 5.088, 9.962], [8.479, 5.768, 10.9], [4.227, 8.97, 8.739], [9.634, 3.344, 5.33], [9.035, 6.769, 6.002], [1.346, 0.962, 8.193], [2.05, 3.675, 11.259], [3.586, 4.387, 11.604], [6.416, 5.857, 5.621], [0.319, 8.841, 9.887], [2.049, 9.017, 6.042], [6.875, 1.286, 9.299], [10.226, 0.905, 8.223], [7.37, 6.371, 9.811], [4.352, 7.884, 7.494], [3.193, 3.701, 6.15], [1.139, 6.531, 9.009], [3.398, 9.315, 13.742], [0.735, 9.336, 5.184], [2.991, 8.408, 9.66], [5.298, 3.244, 9.911], [9.304, 1.963, 7.389], [5.708, 0.875, 12.921], [8.743, 6.346, 7.575], [9.842, 10.011, 7.497], [7.729, 4.821, 11.938], [4.4, 3.028, 5.237], [8.112, 9.5, 9.992], [3.531, 5.275, 6.631], [5.053, 2.25, 12.356], [2.847, 2.244, 10.899], [7.236, 1.981, 5.485], [2.794, 10.474, 6.149], [9.833, 9.723, 5.896], [7.792, 6.409, 5.047], [9.221, 8.115, 12.81], [9.145, 4.535, 15.3], [3.943, 6.858, 6.257], [9.895, 0.793, 9.824], [7.516, 4.09, 8.67], [9.212, 7.015, 11.636], [2.828, 7.73, 5.444], [3.059, 2.506, 7.272], [2.815, 0.906, 7.502], [6.321, 0.088, 11.622], [5.851, 0.293, 19.151], [4.055, 2.65, 17.12], [0.525, 3.011, 17.285], [9.237, 2.816, 19.256], [0.557, 5.647, 22.523], [3.564, 5.121, 18.0], [2.409, 3.822, 17.059], [0.555, 1.702, 18.901], [2.308, 8.311, 21.418], [7.556, 5.647, 22.523], [4.33, 7.954, 17.2], [4.593, 10.4, 13.619], [7.557, 6.9, 20.939], [7.522, 8.011, 17.216], [9.306, 8.31, 21.421], [6.001, 5.607, 18.675], [7.554, 4.176, 21.135], [5.803, 3.06, 21.425], [0.555, 9.426, 21.135], [9.304, 4.499, 22.95], [7.557, 0.395, 22.529], [7.554, 1.649, 20.947], [2.039, 0.35, 18.496], [0.556, 0.394, 22.529], [5.811, 9.748, 22.95], [2.306, 4.497, 22.953], [2.563, 9.185, 17.431], [2.248, 4.729, 15.437], [7.559, 9.428, 21.132], [5.855, 8.096, 19.307], [7.672, 6.769, 18.839], [5.717, 2.771, 19.246], [5.801, 1.692, 22.901], [8.96, 5.523, 18.108], [2.304, 6.94, 22.891], [9.169, 3.907, 17.096], [5.806, 6.942, 22.893], [4.055, 5.647, 22.521], [5.59, 4.058, 17.442], [4.052, 4.174, 21.133], [9.304, 9.746, 22.953], [9.308, 1.69, 22.901], [0.806, 9.474, 14.6], [7.522, 0.043, 17.251], [5.88, 9.366, 17.702], [2.303, 1.687, 22.904], [9.191, 9.26, 17.594], [5.803, 4.502, 22.947], [4.047, 1.416, 18.809], [5.746, 4.932, 15.768], [2.558, 8.055, 19.115], [2.304, 3.057, 21.428], [0.556, 6.899, 20.938], [4.056, 6.9, 20.938], [2.308, 9.745, 22.948], [2.358, 2.784, 19.259], [9.308, 6.94, 22.895], [9.509, 0.391, 18.682], [0.524, 8.975, 16.721], [0.556, 1.647, 20.946], [4.194, 10.458, 17.335], [0.035, 0.687, 15.08], [9.304, 3.059, 21.427], [4.188, 6.797, 18.836], [4.053, 1.648, 20.946], [5.809, 8.311, 21.419], [9.152, 8.208, 19.246], [4.058, 0.394, 22.528], [4.06, 9.427, 21.134], [7.386, 2.94, 17.292], [7.531, 1.507, 18.801], [0.556, 4.174, 21.136], [4.053, 5.966, 14.655], [3.87, 7.833, 13.341], [1.007, 3.799, 12.431], [7.875, 3.412, 13.724], [6.711, 1.369, 14.039], [7.91, 8.174, 13.717], [0.515, 5.443, 14.096], [8.556, 0.788, 14.605], [5.929, 7.962, 13.317], [0.487, 2.281, 13.754], [5.627, 5.338, 12.345], [7.382, 6.12, 14.821]]}, "structure_after_r2SCAN": {"cell_angstrom": [10.5, 10.5, 28.0], "elements": "O O O Si O Si O Si O O O Si Si O Si O Si O O Si O O O Si Si O O O Si Si O Si O Si O Si O Si O Si O O Si O Si O O O O Si O O O O O O O O O O Si O Si O Si O O O O O Si O O O O O Hf O Hf Hf Hf Hf O O O O Hf O O Hf O O Hf O O Hf O O Hf O O O Hf O O O O Hf O Hf Hf O O O Hf O Hf O Hf O Hf O O Hf O O O O O O O O O O Hf Hf O Hf O Hf O O Hf O Ag O O Ag O O Ag Ag Ag Ag Ag Ag", "tags": "000101100101110000010110110111000110101010011011010010101100001101010001111121112211212122222212221121112121221222111212111222212112112122122112111111111111", "positions_angstrom": [[5.747, 2.725, 7.39], [1.735, 3.892, 5.422], [0.318, 4.396, 7.568], [6.508, 2.787, 8.806], [6.294, 5.914, 7.251], [4.408, 2.938, 11.146], [1.495, 4.016, 9.832], [0.259, 4.372, 5.941], [9.318, 0.576, 5.16], [3.511, 8.989, 15.102], [5.131, 6.697, 5.155], [9.726, 9.778, 10.405], [0.519, 5.03, 9.056], [11.05, 7.732, 13.507], [8.843, 1.992, 5.82], [10.344, 5.91, 5.538], [7.461, 5.685, 8.353], [9.013, 8.357, 5.8], [1.593, 8.544, 7.524], [6.805, 10.315, 9.948], [6.5, 4.325, 5.2], [5.727, 9.219, 9.391], [9.849, 9.61, 12.027], [5.953, 2.95, 5.802], [1.561, 8.044, 9.052], [2.596, 9.961, 13.068], [3.918, 0.04, 8.387], [9.675, 5.115, 9.948], [8.544, 5.821, 10.884], [4.265, 8.979, 8.725], [9.634, 3.344, 5.33], [9.035, 6.769, 6.002], [1.346, 0.962, 8.193], [2.131, 3.51, 11.209], [3.607, 4.343, 11.522], [6.416, 5.857, 5.621], [0.369, 8.795, 9.828], [2.049, 9.017, 6.042], [6.994, 1.248, 9.136], [10.226, 0.905, 8.223], [7.399, 6.384, 9.81], [4.352, 7.884, 7.494], [3.193, 3.701, 6.15], [1.268, 6.464, 9.025], [4.046, 9.401, 13.565], [0.735, 9.336, 5.184], [3.046, 8.393, 9.657], [5.432, 3.185, 9.943], [9.304, 1.963, 7.389], [6.06, 1.064, 12.81], [8.743, 6.346, 7.575], [9.842, 10.011, 7.497], [7.815, 4.905, 11.961], [4.4, 3.028, 5.237], [8.189, 9.466, 9.979], [3.531, 5.275, 6.631], [5.147, 2.353, 12.43], [3.014, 2.147, 10.815], [7.236, 1.981, 5.485], [2.794, 10.474, 6.149], [9.833, 9.723, 5.896], [7.792, 6.409, 5.047], [9.648, 8.13, 12.747], [10.002, 4.513, 15.029], [3.943, 6.858, 6.257], [9.93, 0.792, 9.822], [7.516, 4.09, 8.67], [9.294, 7.084, 11.581], [2.828, 7.73, 5.444], [3.059, 2.506, 7.272], [2.815, 0.906, 7.502], [6.39, 0.215, 11.456], [6.796, 0.346, 18.845], [5.017, 2.68, 16.813], [1.5, 2.997, 16.93], [10.232, 2.896, 18.946], [1.556, 5.706, 22.21], [4.574, 5.12, 17.79], [3.388, 3.866, 16.822], [1.52, 1.74, 18.592], [3.307, 8.37, 21.105], [8.555, 5.707, 22.21], [5.302, 7.945, 16.899], [5.166, 10.555, 13.74], [8.557, 6.959, 20.626], [8.503, 8.103, 16.901], [10.305, 8.37, 21.108], [7.041, 5.692, 18.297], [8.554, 4.235, 20.822], [6.803, 3.119, 21.112], [1.555, 9.485, 20.822], [10.304, 4.559, 22.637], [8.557, 0.454, 22.216], [8.553, 1.708, 20.634], [2.968, 0.372, 18.186], [1.556, 0.454, 22.216], [6.81, 9.807, 22.637], [3.306, 4.557, 22.639], [3.498, 9.149, 17.196], [3.113, 4.943, 15.318], [8.558, 9.488, 20.818], [6.852, 8.159, 19.002], [8.716, 6.877, 18.517], [6.684, 2.816, 18.944], [6.8, 1.751, 22.588], [9.999, 5.619, 17.792], [3.304, 6.999, 22.577], [10.158, 3.961, 16.839], [6.805, 7.002, 22.58], [5.054, 5.706, 22.208], [6.556, 4.098, 17.143], [5.052, 4.233, 20.82], [10.303, 9.806, 22.64], [10.307, 1.749, 22.588], [1.486, 9.152, 14.519], [8.415, 0.156, 16.951], [6.828, 9.418, 17.395], [3.303, 1.747, 22.59], [10.14, 9.393, 17.203], [6.803, 4.561, 22.634], [5.008, 1.446, 18.488], [6.537, 4.885, 15.428], [3.582, 8.073, 18.868], [3.303, 3.116, 21.114], [1.555, 6.958, 20.624], [5.056, 6.959, 20.624], [3.308, 9.804, 22.635], [3.322, 2.838, 18.938], [10.308, 7.0, 22.582], [10.449, 0.478, 18.358], [1.501, 8.726, 16.597], [1.555, 1.706, 20.632], [5.114, 10.46, 17.048], [0.235, -0.013, 15.207], [10.303, 3.119, 21.113], [5.23, 6.813, 18.55], [5.052, 1.708, 20.632], [6.808, 8.37, 21.105], [10.108, 8.336, 18.93], [5.058, 0.454, 22.215], [5.06, 9.486, 20.821], [8.369, 3.022, 17.017], [8.487, 1.571, 18.496], [1.555, 4.234, 20.822], [4.844, 6.303, 14.664], [4.545, 8.047, 12.858], [1.176, 3.475, 12.467], [8.648, 3.446, 13.569], [7.318, 1.614, 13.598], [8.537, 8.267, 13.899], [1.379, 5.38, 13.91], [8.87, 0.577, 14.392], [6.583, 8.007, 13.229], [0.67, 1.893, 13.799], [5.682, 5.474, 12.136], [8.158, 6.165, 14.731]]}, "run_times": ["melt and quench of 2 cells with the learned potential PET-MAD, 64 runs (156 atoms): 2,082 to 5,046 s each on 4 vCPUs (AMD EPYC, Intel Xeon).", "r²SCAN relaxation, 124 runs (156 atoms): 103 to 966 s each on 16 vCPUs (AMD EPYC, Intel Xeon).", "HSE06 single point, 4 runs (156 atoms): 426 to 676 s each on 16 vCPUs (AMD EPYC, Intel Xeon)."]}